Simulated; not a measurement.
{"formula": "CsPb(BF4)3", "space_group": "Cm", "property": "relaxed structure and formation energy", "method": {"name": "r²SCAN", "program": "dft", "known_error": "On oxides and halides in our tests, it missed measured formation enthalpies by 0.07 eV per atom and volumes by 1% on average. Its competing phases and elements may have used any of our builds. Put on one zero, their energies agreed within 0.13 meV per atom in nine of ten, but about one magnetic run in fifty ended in another state."}, "notes": ["DFT took every step of the relaxation. No distortion of lower symmetry was looked for, except any that an order of spins or orbitals brings, so the crystal may be unstable against one.", "The values with spin–orbit coupling rest on a further run, with no atom moved. All the others leave it out. In our tests on four compounds of Pb, formation energies lay 0.12 eV per atom below measured enthalpies on average without the coupling, and 0.03 below with it.", "The hull is built from a list of measured and predicted phases of these elements, in the same method. Most of those were relaxed by a learned potential and then loosely by DFT, which in a few left the potential's cell as it was.", "Without spin–orbit coupling, which lowers free atoms of Tl, Pb, Bi and Po, the cohesive energy is too high.", "A label such as B1 counts that element's sites, in the structure's order.", "The formation energy is relative to bcc Cs, fcc Pb, α-rhombohedral B and F₂ molecules.", "Without spin–orbit coupling, the gap in r²SCAN of a halide of Tl or Pb is typically about 10% too narrow.", "With spin–orbit coupling a gap in r²SCAN is usually too narrow, so it needn't be nearer the real one than the gap without."], "caution": "Some of these results are doubtful; see the notes after them.", "values": {"formation_energy_eV_per_atom": -3.067, "energy_above_hull_meV_per_atom": 18, "cohesive_energy_eV_per_atom": 4.99, "band_gap_eV": 7.46, "gap_is_direct": true, "least_direct_gap_eV": 7.46, "density_g_per_cm3": 3.61, "volume_Å3_per_atom": 16.24, "magnetic_order": "none", "formation_energy_with_spin_orbit_eV_per_atom": -3.042, "band_gap_with_spin_orbit_eV": 6.18, "least_direct_gap_with_spin_orbit_eV": 6.18, "dimensions_of_bonding": 3, "is_polar": true, "nearest_neighbours_Å": {"B–F": 1.37, "Pb–F": 2.45, "Cs–F": 2.95}, "neighbours": {"Cs": "12 F at 2.95 to 3.91 Å [2 more F at 4.05 Å]", "Pb": "11 F at 2.45 to 2.84 Å", "B1 and B2": "4 F at 1.37 to 1.41 Å", "F1": "1 B at 1.37 Å and 1 Cs at 2.95 Å", "F2": "1 B at 1.41 Å and 1 Pb at 2.45 Å (B–F–Pb 168°)", "F3 and F4": "1 B at 1.41 Å, 1 Pb at 2.64 to 2.66 Å (B–F–Pb 96 to 104°) and 1 Cs at 3.55 to 3.91 Å", "F5, F6 and F7": "1 B at 1.39 to 1.41 Å, 1 Pb at 2.65 to 2.84 Å (B–F–Pb 97 to 106°) and 1 Cs at 3.21 to 3.46 Å"}, "shortest_distances_of_other_pairs_Å": {"Pb–B": 3.14, "Cs–B": 3.84}, "lowest_mixture_of_other_formulas": [{"formula": "Pb(BF4)2", "space_group": "C2", "share_of_atoms": 0.647, "formation_energy_eV_per_atom": -2.989, "structure_is_from": "our own calculations"}, {"formula": "CsBF4", "space_group": "Pnma", "share_of_atoms": 0.353, "formation_energy_eV_per_atom": -3.261, "structure_is_from": "the Materials Project"}], "energy_above_that_mixture_meV_per_atom": 18, "lower_form_from_a_second_start": {"space_group": "Cm", "cell": {"a": 9.027, "b": 9.438, "c": 6.502, "beta": 103.31}, "sites": [["Cs", "2a", 0.0143, 0, 0.1232], ["Pb", "2a", 0.5589, 0, 0.494], ["B", "2a", 0.4163, 0, 0.998], ["B", "4b", 0.3461, 0.2794, 0.5122], ["F", "2a", 0.2685, 0, 0.8865], ["F", "2a", 0.5206, 0, -0.1336], ["F", "4b", -0.0532, 0.3799, 1.1325], ["F", "4b", 0.3096, 0.3396, 0.6914], ["F", "4b", 0.306, 0.1361, 0.4926], ["F", "4b", 0.2645, 0.3534, 0.334], ["F", "4b", 0.5027, 0.2886, 0.5248]]}}, "structure": {"cell": {"a": 8.953, "b": 9.473, "c": 6.595, "beta": 99.31}, "sites": [["Cs", "2a", 0.0258, 0, 0.1302], ["Pb", "2a", 0.5681, 0, 0.5573], ["B", "2a", 0.4392, 0, 0.9731], ["B", "4b", 0.3423, 0.2792, 0.5112], ["F", "2a", 0.2858, 0, 0.9057], ["F", "2a", 0.466, 0, 0.19], ["F", "4b", 0.0086, 0.3807, 0.9005], ["F", "4b", 0.3069, 0.3416, 0.6914], ["F", "4b", 0.306, 0.136, 0.5018], ["F", "4b", 0.2578, 0.3503, 0.3435], ["F", "4b", 0.4973, 0.2912, 0.5045]], "relaxed_in": "r²SCAN", "before_relaxation": {"source": "a calculated one from the Alexandria database", "space_group": "Cm", "cell": {"a": 9.373, "b": 9.657, "c": 6.85, "beta": 98.04}, "sites": [["Cs", "2a", 0, 0, 0], ["Pb", "2a", 0.4562, 0, 0.546], ["B", "2a", 0.4608, 0, 0.9823], ["B", "4b", 0.2792, 0.2825, 0.421], ["F", "2a", 0.3145, 0, 0.8892], ["F", "2a", 0.466, 0, 0.19], ["F", "4b", 0.0292, 0.381, 0.919], ["F", "4b", 0.1773, 0.3563, 0.5174], ["F", "4b", 0.2276, 0.1438, 0.3815], ["F", "4b", 0.304, 0.3462, 0.248], ["F", "4b", 0.4085, 0.2706, 0.558]]}}, "notes_on_the_results": {"notes": ["The crystal's relaxation moved far from the starting structure.", "Through its 11 F, Pb shares edges with 5 B, and a corner with 1 B. Through its 4 F, B1 shares an edge with 1 Pb, and a corner with 1 Pb. Through its 4 F, B2 shares edges with 2 Pb. That count leaves out Cs.", "Started from a learned potential's guess instead, DFT relaxes the crystal into another form, with space group Cm and 15.86 Å³ per atom, which is 7 meV per atom lower, and which the energy above the hull doesn't count.", "Neighbours in that form: Cs has 11 F at 3.04 to 3.64 Å [4 more F at 4.05 to 4.08 Å]. Pb has 11 F at 2.52 to 2.79 Å. B1 and B2 have 4 F at 1.36 to 1.42 Å. F1 has 1 B at 1.36 Å and 1 Cs at 3.04 Å. F2 has 1 B at 1.41 Å and 1 Pb at 2.52 Å (B–F–Pb 147°). F3, F4, F5 and F7 have 1 B at 1.40 to 1.42 Å, 1 Pb at 2.60 to 2.79 Å (B–F–Pb 98 to 106°) and 1 Cs at 3.31 to 3.64 Å. F6 has 1 B at 1.41 Å, 1 Pb at 2.71 Å (B–F–Pb 102°) and 1 Cs at 3.21 Å. The shortest Cs–B distance is 3.85 Å.", "The other values and the later notes are of the crystal, and not of that form.", "No moments survive from a start with parallel spins.", "The band gap is direct, at the zone-boundary point k = (1, 0, −0.5). The valence bands are as high at the zone-boundary point k = (0.5, 0.5, −0.5), to within 0.01 eV. Here k is in the reciprocal axes of the conventional cell."]}, "run_times": {"relaxation_and_ground_state": ["The learned potential PET-MAD, first guess at the structure, which DFT may not use (17 atoms): 17 s on 4 vCPUs (AMD EPYC).", "r²SCAN single point, 3 runs (17 atoms): from 32 s (24 k-points) to 46 s (36 k-points, spin-polarised) on 4 vCPUs (Intel Xeon), summing to 1.9 min.", "r²SCAN relaxation, 6 runs (17 atoms): from 10 s (40 k-points, 2 steps) to 40 s (36 k-points, 18 steps) on 16 vCPUs (Intel Xeon), summing to 2.0 min.", "r²SCAN relaxation (17 atoms, 24 k-points, 3 steps): 18 s on 4 vCPUs (Intel Xeon).", "r²SCAN single point with band energies, 2 runs (17 atoms, 36 k-points): 12 s (bands at 38 k-points) and 23 s (bands at 87 k-points) on 16 vCPUs (Intel Xeon).", "r²SCAN+SOC single point with band energies, 2 runs (17 atoms, 24 k-points): 15 s (with a search for the band edges over many further k-points) and 22 s (bands at 10 k-points) on 16 vCPUs (Intel Xeon).", "Together these used 61 vCPU-minutes."]}}